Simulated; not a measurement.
{"formula": "K2Ce2PuSe6", "space_group": "C2/m", "property": "magnetic ground state among collinear orders", "method": {"name": "r²SCAN+rVV10", "program": "dft", "known_error": "On compounds of Ce, Yb and the actinides in our tests, it told rightly whether a magnet has a net moment or is an antiferromagnet in 29 of 41, and gave moments to 30 of 43 that have no magnetic order."}, "notes": ["The moments are spins alone, and a site's is that within a sphere whose radius is about 0.4 of its atom's shortest bond.", "A label such as Se1 counts that element's sites, in the structure's order.", "The values with spin–orbit coupling rest on a further run, with no atom moved and the spins started along c. All the others leave it out. A small change in Ce's spin doesn't show that the coupling matters little.", "r²SCAN leaves the 4f electron of trivalent Ce at the Fermi level, which can make an insulator a metal. A partly filled 4f shell has several states in r²SCAN, and a calculation can end in one that is up to 0.1 eV per atom above the lowest.", "A partly filled 5f shell has several states in r²SCAN, and a calculation can end in one that is up to 0.1 eV per atom above the lowest, with another gap and another ranking of the magnetic orders.", "The moments on plutonium are the spins alone, without the orbital moment, which opposes the spin and is usually as large or larger. The real moments on plutonium, and their order, may be quite different, or they may vanish. With five 5f electrons plutonium's real moment is about 1 μB at most, and with six it is zero, so a larger spin here doesn't mean a larger real moment.", "r²SCAN+rVV10 can give a metal moments that are too large, or that the real one lacks, and can choose the wrong order.", "The moment on Ce is the spin alone, without the orbital moment, which opposes the spin and is usually larger."], "caution": "Some of these results are doubtful; see the notes after them.", "structure": {"cell": {"a": 7.397, "b": 12.827, "c": 7.981, "beta": 108.07}, "sites": [["K", "4g", 0, 0.1675, 0], ["Ce", "4h", 0, 0.334, 0.5], ["Pu", "2c", 0, 0, 0.5], ["Se", "4i", 0.2591, 0, 0.2941], ["Se", "8j", 0.2327, 0.1661, 0.7055]], "relaxed_in": "r²SCAN+rVV10", "starting_structure": "a calculated one from the Alexandria database"}, "values": {"magnetic_order": "antiferromagnetic", "kind_of_order_is_decided_in_this_method": false, "net_moment_μB_per_formula_unit": 0.0, "site_moments_μB": {"Ce": [0.73, -0.73], "Pu": [4.6, -4.6], "Se1": [0.03, -0.03], "Se2": [0.04, -0.04]}, "with_spin_orbit": {"sizes_of_spin_moments_μB": {"Ce": 0.74, "Pu": 4.36}}, "without_it_on_the_same_k_points": {"sizes_of_spin_moments_μB": {"Ce": 0.73, "Pu": 4.6}}, "list_of_orders": [{"order": "spins opposed in none of the Pu–Pu pairs at 7.38 Å, none at 7.40 Å, none of the Ce–Ce pairs at 4.26 Å, none at 4.28 Å, none of the Ce–Pu pairs at 4.26 Å, none at 4.29 Å and half at 7.97 Å", "energy_meV_per_magnetic_atom": 0.0}, {"order": "parallel spins", "energy_meV_per_magnetic_atom": 0}, {"order": "the ground state's order (spins opposed in all of the Pu–Pu pairs at 7.38 Å, half at 7.40 Å, all of the Ce–Ce pairs at 4.26 Å, half at 4.28 Å, half of the Ce–Pu pairs at 4.26 Å, none at 4.29 Å and half at 7.97 Å)", "energy_meV_per_magnetic_atom": 3.9}, {"order": "Ce opposed to Pu (spins opposed in none of the Pu–Pu pairs at 7.38 Å, none at 7.40 Å, none of the Ce–Ce pairs at 4.26 Å, none at 4.28 Å, all of the Ce–Pu pairs at 4.26 Å, all at 4.29 Å and all at 7.97 Å)", "energy_meV_per_magnetic_atom": 12.2}]}, "ground_state": {"method": "r²SCAN+rVV10", "program": "dft", "energy_above_hull_meV_per_atom": 38}, "notes_on_the_results": {"notes": ["By their coarse meshes of k-points, the list's energies can be several meV off.", "The magnetic order is undecided, since the lowest states are too close to rank with confidence. One of them has a net moment of 6.0 μB per formula unit, and the values are for another. Pu spins are opposed in 2/3 of the Pu–Pu pairs at 7.40 Å and in all at 7.98 Å. Ce spins are opposed in all of the Ce–Ce pairs at 4.26 Å and in half at 4.28 Å. The spins form (1 1 −1) layers 1.9 Å apart, three up and three down.", "This is the lowest state found from 12 collinear starts. The list's distances and energies, per Ce or Pu atom, are from rougher runs with fewer k-points, on the structure relaxed from parallel spins. With the two compared states relaxed and with the full k-points, this state lies 1.0 meV per Ce or Pu atom below parallel spins. The order that is lowest in the list ends 1.0 meV per Ce or Pu atom above this one. The list leaves out further states, from +4.3 up.", "In its magnetic order, a distortion strains the crystal by up to 0.4% and shifts atoms by up to 0.01 Å, which is averaged out in the structure that is given.", "The ground state's Fermi level lies less than 0.1 eV below a gap of about 0.5 eV, with 2 holes between them for every 22 atoms. r²SCAN puts the filled 5f levels of plutonium too high and the empty ones too low, which can close a gap."]}}